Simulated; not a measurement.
{"formula": "Ca2CoCuN", "space_group": "P4/mmm", "property": "electric field gradients and quadrupole couplings", "method": {"name": "r²SCAN", "program": "dft", "known_error": "In our tests on 74 crystals, none a known magnet or with a U, 83 quadrupole couplings lay typically 10% from the measured ones, but small ones can be far off, and in four salts with nearly degenerate d orbitals Fe's Mössbauer splittings were mostly 1.6 to 3 times too large."}, "notes": ["The gradients are for atoms at rest. Vzz is the tensor's principal value of largest size. A coupling is the size of eQVzz/h, for the isotope's tabulated quadrupole moment Q (Stone, IAEA, INDC(NDS)-0833, 2021).", "The gradients are those of the magnetic state, whose order, uneven filling of the orbitals or slight distortion can give a site a gradient or an asymmetry that the structure's symmetry forbids. Where it makes a site's atoms differ, the largest is given. An NQR line leaves out the hyperfine field of that order, which would split it.", "The remaining notes are on the crystal's structure and ground state.", "r²SCAN can give a metal moments that are too large, or that the real one lacks, and can choose the wrong order.", "r²SCAN puts the magnetic metals Cr, Fe and Co too low in energy beside many of their compounds, so this crystal's energy above the hull may be too high."], "caution": "Some of these results are doubtful; see the notes after them.", "structure": {"cell": {"a": 4.977, "c": 3.526}, "sites": [["Ca", "2e", 0, 0.5, 0.5], ["Co", "1a", 0, 0, 0], ["Cu", "1c", 0.5, 0.5, 0], ["N", "1b", 0, 0, 0.5]], "relaxed_in": "r²SCAN", "starting_structure": "a calculated one from the Alexandria database"}, "values": {"sites": {"Ca": {"Vzz_1e21_V_per_m2": -5.06, "asymmetry": 0.03, "isotope": "43Ca", "quadrupole_coupling_size_MHz": 4.99, "highest_NQR_line_MHz": 1.07}, "Co": {"Vzz_1e21_V_per_m2": -0.58, "asymmetry": 0.0, "isotope": "59Co", "quadrupole_coupling_size_MHz": 5.84, "highest_NQR_line_MHz": 1.25}, "Cu": {"Vzz_1e21_V_per_m2": -1.21, "asymmetry": 0.0, "Vzz_axis": "along c", "isotope": "63Cu", "quadrupole_coupling_size_MHz": 6.45, "highest_NQR_line_MHz": 3.23}, "N": {"Vzz_1e21_V_per_m2": -2.57, "asymmetry": 0.0, "isotope": "14N", "quadrupole_coupling_size_MHz": 1.27, "highest_NQR_line_MHz": 0.952}}}, "ground_state": {"method": "r²SCAN", "program": "dft", "energy_above_hull_meV_per_atom": 138, "magnetic_order": "antiferromagnetic"}, "notes_on_the_results": {"notes": ["By Löwdin's projections, Cu's d orbitals hold 9.81 electrons, and dxy + dx²−y² − (dxz + dyz)/2 − dz² is +0.01, with z along the axis of Vzz. These counts move charge from anions to cations, so they compare only between sites with like neighbours, and to about 0.03 electron. A positive imbalance makes Vzz more positive, but uneven p orbitals, which aren't counted, often outweigh it.", "At Ca, Co and N, a coarser mesh of k-points may change the gradient by up to a quarter, or by 0.04 × 10²¹ V/m² where it is small."]}, "run_times": {"this_property": ["r²SCAN single point with electric field gradients, 2 runs (10 atoms, spin-polarised): 51 s (1,134 k-points) and 72 s (2,268 k-points) on 16 vCPUs (AMD EPYC).", "r²SCAN single point (10 atoms, 512 k-points, spin-polarised): 42 s on 16 vCPUs (AMD EPYC).", "Together these used 44 vCPU-minutes."]}}